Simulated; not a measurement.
{"formula": "NiAl2O4", "space_group": "P4_122", "property": "surface energy and band edges", "of": {"face": "(0 0 1)", "termination": "half a plane of Al, with NiAlO4 at 1.00 Å beneath it as cut"}, "method": {"name": "r²SCAN+U (U = 2.4 eV on Ni) on a slab, with HSE06 for the band edges that are marked so", "program": "dft", "known_error": "Magnets with a gap are untested, and on ten faces of other crystals ionisation energies were on average 0.8 eV too low in r²SCAN and 0.4 eV off in HSE06, and up to 1.7 and 1.1 too low. No slab in those tests had a U."}, "notes": ["The slab was started in the crystal's magnetic order, and no other was tried at the face.", "The band edges are the crystal's own, and leave out the face's states in the gap.", "The moments are sizes, for each element's outermost atoms, however deep those lie. Each is within a sphere whose radius is about 0.4 of its atom's shortest bond, so a change in that bond at the face changes the value by that alone.", "The cut leaves half of one plane on each side, and a face that ends in a whole plane can have very different values.", "The cut breaks 12.3 Al–O (1.78 to 1.91 Å) and 6.2 Ni–O (2.06 Å) bonds per nm², for the two new faces together.", "With a U, the d or f electrons at a face may have several states, and no other was sought.", "The slab is bare and stoichiometric. A learned potential (PET-OMat) chose its cut and starting positions, from which r²SCAN+U relaxed it, with its middle held. A reconstruction may have been missed.", "The remaining notes are on the crystal's structure and ground state.", "In our tests on oxides of divalent Mn or Ni, the gap in r²SCAN with a U was mostly too narrow, by up to 1.8 eV.", "r²SCAN+U can choose the wrong magnetic order, or give one to a crystal that really has none."], "caution": "Some of these results are doubtful; see the notes after them.", "values": {"surface_energy_J_per_m2": 1.92, "ionisation_energy_eV": 6.35, "electron_affinity_eV": 2.01, "ionisation_energy_hse06_eV": 6.99, "electron_affinity_hse06_eV": 1.42, "gap_at_face_eV": 2.92, "filled_surface_states_above_valence_top_eV": 0.79, "empty_surface_states_below_conduction_bottom_eV": 0.63, "tensile_surface_stress_averaged_over_directions_N_per_m": 0.4, "outer_atoms_move_out_from_slab_middle_A": {"Al": -0.94}, "moment_within_spheres_of_topmost_atoms_μB": {"Ni": 1.63}, "their_moment_within_spheres_in_the_crystal_μB": {"Ni": 1.68}}, "structure": {"cell": {"a": 5.699, "c": 7.998}, "sites": [["Ni", "4a", 0, 0.247, 0], ["Al", "4b", 0.5, 0.2457, 0], ["Al", "4c", 0.2551, 0.2551, 0.375], ["O", "8d", 0.0103, 0.2671, 0.7428], ["O", "8d", 0.2662, 0.4915, 0.9883]], "relaxed_in": "r²SCAN+U (U = 2.4 eV on Ni)", "starting_structure": "a calculated one from the Open Quantum Materials Database", "slab": {"atoms": 168, "thickness_A": 24.0, "surface_cell": {"a": 8.06, "b": 8.06, "gamma": 90.0}}}, "ground_state": {"method": "r²SCAN+U", "program": "dft", "energy_above_hull_meV_per_atom": 0, "magnetic_order": "antiferromagnetic"}, "notes_on_the_results": {"notes": ["Relaxing moves Al atoms by up to 1.4 Å, so the values are of a face that has rearranged, and may no longer end as it was cut."]}, "run_times": {"this_property": ["The learned potential PET-OMat, first guess at the structure, which DFT may not use (56 atoms): 9 s on 4 vCPUs (AMD EPYC).", "The learned potential PET-OMat, screening and relaxations of candidate slabs, 6 runs: from 8 s (at most 96 atoms) to 10 min (at most 200 atoms, 6 faces) on 16 vCPUs, summing to 17 min.", "r²SCAN+U relaxation in a fixed cell, 8 runs (spin-polarised, cell with vacuum): from 1.7 min (112 atoms, 6 k-points, 5 steps) to 5.0 min (168 atoms, 6 k-points, 5 steps) on 16 vCPUs (Intel Xeon), summing to 28 min.", "r²SCAN+U single point, 15 runs (spin-polarised): from 24 s (56 atoms, 3×3×3 k-mesh) to 9.8 min (168 atoms, 9 k-points, cell with vacuum) on 16 vCPUs, summing to 41 min.", "r²SCAN+U single point with band energies, 5 runs (spin-polarised): from 42 s (56 atoms, 3×3×3 k-mesh, bands at 1 k-point) to 12 min (168 atoms, 9 k-points, bands at 20 k-points, cell with vacuum) on 16 vCPUs (Intel Xeon), summing to 41 min.", "HSE06 single point with band energies (56 atoms, 3×3×3 k-mesh, bands at 2 k-points, spin-polarised): 2.4 min on 32 vCPUs (AMD EPYC).", "HSE06 single point, 4 runs (112 atoms, 4 k-points, spin-polarised, cell with vacuum): 6.5 to 14 min each on 16 vCPUs (Intel Xeon), summing to 40 min.", "Together these used 46 vCPU-hours.", "These runs were for 4 cuts of its faces together."]}}